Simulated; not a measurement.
{"material": "amorphous Fe₆₈B₁₂Nb₁₂Co₈", "nominal_atomic_percent": {"B": 12.0, "Co": 8.0, "Fe": 68.0, "Nb": 12.0}, "how_its_cells_were_made": "The learned potential PET-OMat-S 1.0 cooled 4 melts of about 100 atoms (starting temperature 3000 to 3500 K) at 83 to 95 K/ps, with its pressure corrected to DFT's, to 45% of their starting temperature, and then to 300 K in a few ps. VASP, in r²SCAN at one k-point, with collinear spin from a ferromagnetic start, then relaxed each glass's atoms and volume at 0 K. So fast a quench leaves more disorder than a real glass has, and the composition may really crystallise or unmix.", "cell": "Number 2 of 4. One cell's values scatter about the glass's.", "atoms_in_the_cell": {"B": 12, "Co": 8, "Fe": 68, "Nb": 12}, "structure": {"method": "A learned potential's quench, relaxed in r²SCAN by VASP.", "cubic_cell_side_angstrom": 10.553, "positions_angstrom": {"B": [[3.62, 1.45, 1.26], [8.08, 1.74, 1.42], [9.45, 9.62, 2.84], [2.75, 0.01, 8.81], [4.49, 3.45, 6.38], [2.15, 6.66, 4.31], [2.05, 3.46, 3.22], [5.09, 6.45, 8.89], [10.08, 1.09, 9.03], [6.83, 0.4, 0.97], [7.38, 3.37, 4.83], [1.7, 1.41, 5.76]], "Co": [[7.61, 6.27, 1.5], [7.92, 0.44, 2.89], [5.38, 4.82, 7.63], [5.15, 6.9, 2.21], [4.68, 8.99, 3.32], [9.54, 5.29, 7.51], [1.06, 4.98, 3.99], [5.3, 0.59, 2.31]], "Fe": [[2.8, 3.31, 1.3], [9.59, 7.75, 1.68], [5.51, 4.64, 1.95], [1.92, 1.46, 2.88], [7.44, 4.99, 3.46], [9.45, 5.16, 4.9], [5.45, 2.76, 8.77], [7.83, 3.99, 8.46], [8.73, 9.44, 4.9], [0.86, 9.51, 2.07], [9.5, 2.49, 0.07], [3.3, 5.18, 2.97], [1.0, 3.6, 6.49], [5.4, 4.46, 4.71], [3.13, 10.21, 2.08], [3.3, 6.25, 7.98], [10.22, 3.19, 8.44], [3.33, 7.14, 10.35], [2.18, 10.14, 6.7], [7.82, 3.84, 1.17], [2.91, 2.99, 5.08], [0.36, 2.57, 4.42], [3.29, 2.12, 9.73], [8.03, 1.24, 5.32], [2.89, 7.8, 6.21], [9.04, 3.24, 6.23], [0.7, 7.84, 0.04], [3.3, 5.26, 5.73], [3.39, 0.44, 4.53], [7.18, 1.79, 10.03], [6.43, 4.82, 10.07], [1.33, 3.61, 10.03], [2.69, 7.65, 2.14], [9.67, 5.41, 2.43], [4.16, 2.66, 3.05], [4.18, 7.03, 4.35], [5.36, 2.57, 0.76], [10.34, 1.04, 6.64], [2.97, 3.8, 7.85], [5.25, 6.84, 6.51], [1.25, 5.74, 9.06], [0.42, 10.51, 4.46], [8.31, 1.65, 8.03], [6.59, 2.54, 3.04], [4.9, 0.47, 10.01], [7.35, 5.2, 6.11], [5.95, 7.14, 0.04], [10.12, 1.12, 2.42], [6.8, 9.56, 9.71], [0.4, 3.42, 1.85], [2.25, 8.87, 4.23], [0.63, 9.94, 8.76], [8.98, 7.31, 6.24], [5.38, 1.84, 5.02], [4.63, 9.31, 5.75], [10.09, 7.54, 8.45], [6.31, 0.45, 7.48], [8.86, 2.99, 3.29], [1.49, 5.67, 1.1], [0.3, 8.86, 6.36], [4.85, 9.03, 0.85], [6.58, 2.9, 6.68], [6.34, 10.23, 4.42], [1.55, 1.69, 8.08], [1.95, 8.15, 8.41], [2.6, 9.37, 10.5], [8.43, 7.8, 10.21], [6.85, 8.89, 6.56]], "Nb": [[3.99, 1.26, 7.22], [9.55, 5.36, 10.28], [8.79, 9.67, 7.91], [10.49, 7.57, 3.93], [3.89, 4.74, 10.16], [6.84, 7.31, 4.52], [7.2, 8.81, 2.02], [1.31, 1.06, 0.25], [4.56, 8.81, 8.45], [9.15, 10.31, 0.37], [7.3, 6.86, 8.25], [0.96, 6.25, 6.43]]}}, "density": {"method": "The volume that VASP's r²SCAN gave after the learned potential's quench.", "known_error": "Against 31 measured amorphous metals it was 3% high on average, and its root-mean-square error in a change was 9%.", "g_per_cm3": 7.79}}